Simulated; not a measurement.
{"formula": "RbAlSiO4", "space_group": "Pna2_1", "property": "effective masses", "method": {"name": "r²SCAN without spin–orbit coupling or phonons, as the bare bands' conductivity masses, averaged over each edge's carriers at 300 K", "program": "The DFT code and BoltzTraP2 26.3.1", "known_error": "We have no test on bands as narrow as its holes', whose masses depend strongly on the functional, and whose real carriers often hop as small polarons, while in our tests the electrons' masses of 12 semiconductors were 8% off HSE06's."}, "notes": ["A carrier's mass is the harmonic mean over directions.", "The distance to the next band is the least at one k-point, among the states within 0.1 eV of the edge.", "The remaining notes are on the crystal's structure and ground state.", "The gap in r²SCAN is typically 20 to 30% too narrow, by our tests."], "values": {"electron_mass_mₑ": 0.47, "electron_masses_by_direction_mₑ": {"along b": 0.46, "along c": 0.47, "along a": 0.48}, "electron_density_of_states_mass_mₑ": 0.47, "effective_density_of_conduction_states_at_300_K_per_cm3": 8e+18, "conduction_bottom_at": "Γ", "distance_to_the_next_conduction_band_eV": 1.77, "hole_mass_mₑ": 3.9, "hole_masses_by_direction_mₑ": {"along a": 2.0, "along b": 4.8, "along c": 22}, "hole_density_of_states_mass_mₑ": 5.3, "effective_density_of_valence_states_at_300_K_per_cm3": 3e+20, "valence_top_at": "Γ", "distance_to_the_next_valence_band_eV": 0.0}, "structure": {"cell": {"a": 8.756, "b": 9.209, "c": 5.324}, "sites": [["Rb", "4a", 0.0011, 0.2065, 0], ["Al", "4a", 0.1875, 0.5832, 0.0196], ["Si", "4a", 0.1934, 0.416, 0.52], ["O", "4a", 0.0097, 0.415, 0.5184], ["O", "4a", 0.2423, 0.9595, 0.743], ["O", "4a", 0.2429, 0.0337, 0.2237], ["O", "4a", 0.2476, 0.7564, 0.1024]], "relaxed_in": "r²SCAN", "starting_structure": "a calculated one from the Materials Project"}, "ground_state": {"method": "r²SCAN", "program": "dft", "energy_above_hull_meV_per_atom": 0, "magnetic_order": "none"}, "run_times": {"this_property": ["r²SCAN single point with band energies, 5 runs (28 atoms, 24 k-points): from 15 s (bands at 35 k-points) to 53 s (bands at 320 k-points) on 16 vCPUs (AMD EPYC), summing to 3.0 min.", "BoltzTraP2, band interpolation and Boltzmann transport (28 atoms, 7 bands, 401 irreducible k-points): 3 s on 4 vCPUs (AMD EPYC).", "Together these used 49 vCPU-minutes."]}}